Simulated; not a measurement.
{"formula": "Sc2CuGa2", "space_group": "C2/m", "property": "electric field gradients and quadrupole couplings", "method": {"name": "r²SCAN", "program": "dft", "known_error": "In our tests on 74 crystals, 83 quadrupole couplings of various elements lay typically 10% from the measured ones, and within 25% four times in five, though small ones can be far off."}, "notes": ["The gradients are for atoms at rest. Vzz is the tensor's principal value of largest size. A coupling is the size of eQVzz/h, for the isotope's tabulated quadrupole moment Q (Stone, IAEA, INDC(NDS)-0833, 2021). A site's number counts its element's sites in the structure's order."], "caution": "Some of these results are doubtful; see the notes after them.", "values": {"sites": {"Sc1": {"Vzz_1e21_V_per_m2": 1.6, "asymmetry": 0.46, "isotope": "45Sc", "quadrupole_coupling_size_MHz": 8.51, "highest_NQR_line_MHz": 1.78}, "Sc2": {"Vzz_1e21_V_per_m2": 1.86, "asymmetry": 0.39, "isotope": "45Sc", "quadrupole_coupling_size_MHz": 9.89, "highest_NQR_line_MHz": 2.09}, "Cu": {"Vzz_1e21_V_per_m2": 3.21, "asymmetry": 0.09, "Vzz_axis": "towards a neighbouring Ga", "isotope": "63Cu", "quadrupole_coupling_size_MHz": 17.1, "highest_NQR_line_MHz": 8.55}, "Ga1": {"Vzz_1e21_V_per_m2": 6.05, "asymmetry": 0.66, "isotope": "69Ga", "quadrupole_coupling_size_MHz": 25.0, "highest_NQR_line_MHz": 13.4}, "Ga2": {"Vzz_1e21_V_per_m2": 3.64, "asymmetry": 0.14, "isotope": "69Ga", "quadrupole_coupling_size_MHz": 15.1, "highest_NQR_line_MHz": 7.56}}}, "structure": {"cell": {"a": 9.936, "b": 4.124, "c": 9.77, "beta": 117.05}, "sites": [["Sc", "4i", 0.0138, 0, 0.3324], ["Sc", "4i", 0.1803, 0, 0.1041], ["Cu", "4i", 0.2772, 0, 0.6553], ["Ga", "4i", 0.3558, 0, 0.4328], ["Ga", "4i", 0.4739, 0, 0.1171]], "relaxed_in": "r²SCAN", "starting_structure": "a calculated one from the Alexandria database"}, "ground_state": {"method": "r²SCAN", "program": "dft", "energy_above_hull_meV_per_atom": 13, "magnetic_order": "none"}, "notes_on_the_results": {"notes": ["By Löwdin's projections, Cu's d orbitals hold 9.67 electrons, and dxy + dx²−y² − (dxz + dyz)/2 − dz² is −0.02, with z along the axis of Vzz. These counts move charge from anions to cations, so they compare only between sites with like neighbours, and to about 0.03 electron. A positive imbalance makes Vzz more positive, but uneven p orbitals, which aren't counted, often outweigh it.", "At Sc1, Sc2, Ga1 and Ga2, a coarser mesh of k-points may change the gradient by up to a quarter, or by 0.04 × 10²¹ V/m² where it is small."]}, "run_times": {"this_property": ["r²SCAN single point with electric field gradients, 2 runs (10 atoms): 26 s (1,024 k-points) and 56 s (2,400 k-points) on 16 vCPUs (AMD EPYC).", "r²SCAN single point (10 atoms, 540 k-points): 26 s on 16 vCPUs (AMD EPYC).", "Together these used 29 vCPU-minutes."]}}